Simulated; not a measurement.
{"material": "amorphous Si₂N₂O", "defect": "interstitial Fe", "method": "These results are calculated by density functional theory, in the hybrid HSE06 unless a key names another functional. The film is modelled by 6 periodic cells, with no surface, which were chosen from 32 for a low energy, a wide gap and few dangling bonds. First the learned potential PET-MAD-S 1.6 quenched 1 from the melt at about 60 K/ps, with springs to keep hot anions from pairing; learned NEP potentials quenched 5 from the melt at about 4 K/ps and a chosen density, with springs against gas molecules, and the learned PET-MAD-S 1.6 annealed those. r²SCAN then aged each by keeping whichever of over 100 local disturbances lowered it, and r²SCAN+rVV10 relaxed it to zero stress. Plain r²SCAN then relaxed its atoms once more. Each site is a random hollow of a cell. The film only relaxes about the defect, and isn't melted or annealed with it, so an impurity that was there during growth may be bonded otherwise. The search can move the defect by a bond or more, and to another place at each charge. Our plane-wave PAW DFT code relaxed each charge at fixed volume and spin, first in r²SCAN (500 eV) from distorted starts and from the neighbouring charges' structures, and then in HSE06 (450 eV) from the best of those, at the k-point (¼, ¼, ¼), with Γ too for the band edges. Spin–orbit coupling and zero-point motion are left out. Charged cells have Kumagai and Oba's correction, and vertical levels that of Gake et al., both in our own code, with the film's dielectric constants from perturbation theory in r²SCAN, at Γ in one to three of its cells.", "known_error": "In our tests, mostly on vacancies, H and main-group guests in oxides and nitrides, a site's thermodynamic level in HSE06 moved by 0.05 eV in VASP at the same structures (root mean square), by 0.2 in a cell four times as large, and by 0.2 with 60% more starts, which moved a mean of six sites by 0.1. Most hardly moved, and a few by 1 eV or more. Those starts moved HSE06's vertical levels by 0.4 eV, and formation energies in both HSE06 and r²SCAN by 0.2, apart from two sites in Si₃N₄. Where we compared them, HSE06's gaps of such cells lay from about 1.5 eV under measured ones (SiO₂ and AlN) to about 1 over (Nb₂O₅), so whether a level near an edge is in a real film's gap isn't settled.", "check_against_measurements": "We found no measured level of an identified defect in an amorphous nitride. In HSE06, eleven vertical levels in amorphous oxides were 0.9 eV from measured absorption, photoemission and detrapping energies (root mean square), which misses our bar of 0.6, though an absorption also has the attraction that these leave out. The error in a change was 1.2 eV, against 2.1 for predicting none. HSE06's thermodynamic levels in two silicate glasses failed against redox potentials in melts: under 80% of pairs were in order, and changes were worse than predicting none. A melt compensates each charge and these cells don't, and the errors follow the defect's charge, by about 1 eV for each unit.", "definitions": "A level is the Fermi level at which two relaxed charges are equal in energy, whatever barrier lies between them. A vertical level keeps the atoms of its first charge, and has no attraction between electron and hole. Each method's edges are its own highest filled and lowest empty levels of the same cell with nothing added. They can be tail states, and they and the film's own traps can lie on the miscoordinated atoms that a fast quench leaves. U is the level at which a charge gains an electron less that at which it loses one. It is given only at sites where every carrier is on or beside the defect, and the spin on the Fe changes in both steps with no bond between anions made or broken, so its mean needn't be the difference of the mean levels. A carrier counts as spread if under about half of it lies in a sphere of 15 atoms' volume. So small a cell can't hold a shallow, hydrogen-like state. A state with no unpaired electron is spin-restricted. Each method has its own state of each charge, which is the lowest that it found, except that one with a spread carrier has to be 0.7 eV lower to count, and one with a carrier trapped elsewhere 0.5 eV. Charges that weren't tried can be lower, as the film itself can trap further carriers. A bond is any contact within 0.45 Å of the covalent radii's sum that no third atom bridges at over 80°. Formation energies have the Fermi level at the method's own valence edge, and exchange atoms with bcc Fe. They leave out what the glass itself gained, where undoing the defect shows a gain. If the Fe held all the change, its formal valence would be the charge. An atom's spin or share is that in its Voronoi cell.", "charges_tried": ["+2", "+1", "0"], "charges_left_out_as_too_large_for_the_cell": ["+4", "+3"], "site": "5 of 6", "place_angstrom": [0.16, 10.25, 7.98], "the_host_cells_atoms_by_number_of_bonds_in_r2scan": {"N": {"2": 1, "3": 41, "4": 2}, "O": {"2": 22}, "Si": {"4": 43, "5": 1}}, "structure_before_relaxing_made_from_the_r2scan_host": {"lattice_angstrom": [[11.337, 0.254, -0.166], [0.25, 10.984, -0.148], [-0.163, -0.148, 10.613]], "positions_angstrom": {"N1": [8.77, 9.13, 2.86], "N2": [8.17, 6.69, 4.06], "N3": [2.21, 6.44, 2.21], "N4": [10.74, 3.15, 1.56], "N5": [10.92, 9.67, 0.27], "N6": [0.51, 2.91, 10.1], "N7": [9.17, 7.46, 9.51], "N8": [11.46, 5.09, 3.51], "N9": [9.17, 4.62, 10.14], "N10": [5.64, 9.97, 2.73], "N11": [2.77, 4.83, 10.33], "N12": [8.68, 7.69, 6.68], "N13": [3.48, 1.18, 2.65], "N14": [6.34, 8.63, 5.38], "N15": [10.79, 10.63, 2.88], "N16": [7.32, 0.22, 6.13], "N17": [9.13, 4.55, 5.44], "N18": [8.39, 0.29, 0.86], "N19": [7.36, 4.24, 8.06], "N20": [2.13, 9.41, 2.17], "N21": [6.39, 2.25, 1.66], "N22": [6.63, 4.73, 0.22], "N23": [3.69, 10.61, 0.24], "N24": [2.83, 3.4, 8.26], "N25": [6.66, 5.74, 5.85], "N26": [4.66, 9.15, 8.93], "N27": [-0.02, 8.02, 7.86], "N28": [7.24, 9.33, 8.19], "N29": [7.6, 2.59, 5.81], "N30": [10.2, 1.32, 5.37], "N31": [10.31, 1.21, 9.96], "N32": [4.44, 4.2, 2.03], "N33": [9.78, 2.94, 7.61], "N34": [3.45, 2.3, 0.21], "N35": [5.73, 0.41, 10.11], "N36": [-0.3, 5.66, 1.09], "N37": [4.19, 8.08, 0.94], "N38": [4.15, 10.43, 4.59], "N39": [1.0, 0.55, 1.45], "N40": [5.65, 1.64, 4.31], "N41": [7.08, 4.03, 3.27], "N42": [8.21, 1.09, 3.54], "N43": [3.41, 0.74, 8.56], "N44": [2.04, 3.66, 2.07], "O45": [8.64, 6.83, 1.38], "O46": [0.62, 1.98, 3.82], "O47": [2.84, 9.79, 6.75], "O48": [6.75, 6.8, 8.35], "O49": [4.02, 7.91, 3.65], "O50": [6.67, 9.06, 0.22], "O51": [5.06, 2.29, 6.97], "O52": [0.52, 1.46, 7.72], "O53": [2.27, 8.54, 9.3], "O54": [2.73, 1.44, 6.12], "O55": [5.36, 10.58, 6.89], "O56": [0.43, 7.13, 10.02], "O57": [11.25, 7.84, 2.88], "O58": [0.29, 3.57, 5.98], "O59": [11.05, 6.5, 5.73], "O60": [10.46, 8.98, 5.14], "O61": [1.41, 10.69, 4.75], "O62": [4.72, 5.31, 7.98], "O63": [9.66, 9.9, 8.8], "O64": [2.25, 6.2, 8.05], "O65": [7.69, 2.3, 9.94], "O66": [6.42, 7.59, 2.35], "Si67": [3.5, 2.73, 1.89], "Si68": [10.39, 7.86, 6.36], "Si69": [8.01, 7.57, 2.63], "Si70": [0.58, 3.35, 2.93], "Si71": [7.11, 1.43, 0.35], "Si72": [10.76, 5.04, 5.11], "Si73": [2.3, 3.22, 9.9], "Si74": [8.93, 10.81, 2.35], "Si75": [6.29, 5.47, 7.53], "Si76": [9.74, 10.73, 10.17], "Si77": [7.59, 3.95, 9.79], "Si78": [2.58, -0.01, 1.77], "Si79": [4.69, 0.44, 3.59], "Si80": [3.08, 7.94, 2.29], "Si81": [6.16, 4.05, 1.64], "Si82": [10.33, 8.99, 3.55], "Si83": [6.17, 1.63, 5.98], "Si84": [8.44, 3.68, 6.85], "Si85": [0.15, 1.75, 0.7], "Si86": [1.32, 7.36, 8.69], "Si87": [10.75, 4.36, 0.34], "Si88": [8.49, 1.17, 5.27], "Si89": [0.49, 6.15, 2.53], "Si90": [9.52, 6.41, 0.11], "Si91": [6.78, 9.85, 6.6], "Si92": [10.94, 2.48, 6.42], "Si93": [6.19, 9.74, 9.46], "Si94": [2.82, 10.85, 5.51], "Si95": [10.83, 2.22, 8.73], "Si96": [7.42, 7.27, 5.51], "Si97": [6.92, 2.29, 3.3], "Si98": [4.01, 0.77, 10.15], "Si99": [7.69, 5.04, 4.53], "Si100": [-0.05, 0.58, 4.32], "Si101": [3.54, 8.89, 10.19], "Si102": [3.5, 2.04, 7.45], "Si103": [8.02, 7.8, 8.29], "Si104": [5.09, 9.05, 4.19], "Si105": [0.59, 9.96, 1.65], "Si106": [10.56, 8.5, 9.36], "Si107": [3.0, 5.06, 1.48], "Si108": [4.04, 10.19, 7.76], "Si109": [3.27, 5.05, 8.63], "Si110": [5.71, 8.76, 1.49], "Fe111": [0.16, 10.25, 7.98]}}, "gap_in_hse06_ev": 4.71, "gap_in_r2scan_ev": 3.81, "levels": [{"charges": "+2/+1", "above_valence_edge_in_hse06_ev": 1.75, "below_conduction_edge_in_hse06_ev": 2.96, "above_valence_edge_in_r2scan_ev": 0.96}, {"charges": "+1/0", "above_valence_edge_in_hse06_ev": 2.46, "below_conduction_edge_in_hse06_ev": 2.25, "above_valence_edge_in_r2scan_ev": 1.81}], "vertical_levels": [{"from_charge": "+2", "to_charge": "+1", "above_valence_edge_in_hse06_ev": 2.54, "below_conduction_edge_in_hse06_ev": 2.18}, {"from_charge": "+1", "to_charge": "+2", "above_valence_edge_in_hse06_ev": 0.92, "below_conduction_edge_in_hse06_ev": 3.79}, {"from_charge": "0", "to_charge": "+1", "above_valence_edge_in_hse06_ev": 0.49, "below_conduction_edge_in_hse06_ev": 4.22}], "u_by_charge_in_hse06_ev": {"+1": 0.71}, "states_in_hse06": [{"charge": "+2", "unpaired_electrons": 4, "carriers": "on or beside the defect", "lowest_of_the_charges_tried_at_fermi_levels": "below 1.75 eV", "formation_energy_in_r2scan_ev": 0.25, "correction_included_in_hse06_ev": 1.52, "bonds_of_the_added_Fe": "N at 2.02, O at 2.11, O at 2.15 Å", "atoms_with_most_spin": [{"atom": "Fe111", "spin": 3.78}], "unpaired_electrons_tried_in_either_method": [0, 2, 4], "starts": {"HSE06": 2, "r²SCAN": 11}, "largest_force_ev_per_angstrom": 0.028, "relaxed_positions_of_atoms_that_moved_over_0.15_angstrom": {"N27": [0.1, 8.19, 7.77], "O47": [2.73, 9.91, 6.79], "O52": [0.38, 1.22, 7.74], "Fe111": [0.71, 10.1, 7.53]}}, {"charge": "+1", "unpaired_electrons": 3, "carriers": "on or beside the defect", "lowest_of_the_charges_tried_at_fermi_levels": "above 1.75 eV and below 2.46 eV", "formation_energy_in_r2scan_ev": 1.21, "correction_included_in_hse06_ev": 0.48, "bonds_of_the_added_Fe": "N at 2.09, O at 2.20, O at 2.42 Å", "atoms_with_most_spin": [{"atom": "Fe111", "spin": 2.93}], "other_minima": [{"uncorrected_energy_over_this_in_hse06_ev": 0.87, "unpaired_electrons": 3}], "unpaired_electrons_tried_in_either_method": [1, 3, 5], "starts": {"HSE06": 2, "r²SCAN": 14}, "largest_force_ev_per_angstrom": 0.041, "relaxed_positions_of_atoms_that_moved_over_0.15_angstrom": {"Fe111": [0.45, 10.15, 7.78]}}, {"charge": "0", "unpaired_electrons": 4, "carriers": "on or beside the defect", "lowest_of_the_charges_tried_at_fermi_levels": "above 2.46 eV", "formation_energy_in_r2scan_ev": 3.02, "bonds_of_the_added_Fe": "O at 1.94, N at 2.07, N at 2.30, Si at 2.35 Å", "atoms_with_most_spin": [{"atom": "Fe111", "spin": 3.59}], "other_minima": [{"uncorrected_energy_over_this_in_hse06_ev": 0.28, "unpaired_electrons": 4}], "unpaired_electrons_tried_in_either_method": [0, 2, 4], "starts": {"HSE06": 2, "r²SCAN": 18}, "largest_force_ev_per_angstrom": 0.027, "relaxed_positions_of_atoms_that_moved_over_0.15_angstrom": {"N6": [0.63, 2.98, 10.21], "O52": [0.33, 1.28, 7.7], "O63": [9.59, 9.76, 9.0], "Si76": [9.77, 10.68, 10.34], "Si85": [0.22, 1.79, 0.56], "Si91": [6.66, 9.8, 6.53], "Si95": [10.14, 1.41, 8.32], "Si106": [10.58, 8.38, 9.47], "Fe111": [-2.35, 10.43, 7.57]}}]}